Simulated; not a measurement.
{"fragment": "Mo(H2O)(NH2)", "formula": "MoH4NO", "face": "β-Mo₂N(001)", "about": "Part of a network of reactions for the thermal atomic layer deposition of Mo2N on itself. The slab was cut from the crystal at rev-vdW-DF2's lattice (a = 4.244, c = 7.987 Å), and is 10.3 Å thick, with its lowest 67% of atoms held and Mo and N outermost. In rev-vdW-DF2 it had the lowest surface energy of 12 endings with the film's own formula, of 8 low-index faces that aren't polar, each in its smallest cell. In rev-vdW-DF2's tests of this slab with Cl, CO and an adatom, a finer k-mesh than the energies' moved an energy of adsorption by up to 0.03 eV (1.3%), a wider cell (where the site was the same) by 0.01 eV (0.4%), and more held layers by 0.01 eV (0.6%), where the percentages are of those energies' mean size. In rev-vdW-DF2 3.5% of the bulk crystal's phonon modes are imaginary, down to 125i cm⁻¹, so it may distort, though this slab didn't. By that functional's static energies this ending would take up more N wherever the film is stable, so a lone fragment here binds to a face that would probably be partly covered. Vibrations are taken on a rigid slab, so by the reduced mass the stretch of a bond to one of its N, other than H's, can be a quarter or more too low. The film is taken to be this form of the crystal, though it may grow in another, or be amorphous.", "method": "Plane-wave PAW DFT. rev-vdW-DF2 made the structures and vibrations, from starts that learned potentials proposed, and r²SCAN+rVV10, optB88-vdW and RPBE are single points on those structures. optB88-vdW is close kin to rev-vdW-DF2, so their agreement shows little, and RPBE has no dispersion, so it binds large fragments too weakly. A star marks what is adsorbed. Each fragment is alone in its cell on a clean face, where a film that grows is crowded and rough. Energies are electronic, with no zero-point energy unless they say so. The slab is Mo72N36, with its lowest 72 atoms held, in a cell of 1.08 nm² by 27.5 Å, with a dipole correction. Its k-mesh is 2×2 shifted for structures and 3×3 shifted for energies, which are extrapolated from a Gaussian smearing of 0.2 eV. Each energy had a search for lower electronic states. rev-vdW-DF2's also tested for a magnet, and the other methods have spin only where it found one. Free molecules and solids were relaxed in rev-vdW-DF2 too, in cells and meshes of their own, and each method has one cutoff for them and the slab. Atoms count as bonded within 1.22 times the sum of their covalent radii plus 0.1 Å, and hollows of different stacking aren't told apart. Wavenumbers are with the slab held still, so by the reduced mass the stretch of a bond to one of its atoms is too low, by up to about half where that atom is much the lighter.", "search": "The learned potential PET-MAD relaxed 112 starts, which were made by docking it at random sites. It then tried 64 changes to the lowest. Another learned potential relaxed 144 more starts. DFT relaxed 5 of the proposed structures.", "known_errors": ["Against 9 binding energies of H, O and small molecules on Ru, Rh and Ir, derived from measurements, the mean absolute error was 0.33 eV (29% of the mean size) in rev-vdW-DF2, 0.49 (43%) in r²SCAN+rVV10, 0.33 (29%) in optB88-vdW and 0.29 (25%) in RPBE. In rev-vdW-DF2, all of them were too strong. RPBE's error is mostly that of NH₃ and two alkanes, which it binds too weakly or not at all. In rev-vdW-DF2, 7 differences between them of over 0.2 eV (0.61 on average) were 25% off, and 100% had the right sign. So rev-vdW-DF2 missed our pass mark (0.2 eV and 25%, with differences under 50% off and 85% right in sign). Trends between faces are barely tested. No measured case had a halogen, a precursor or a large ligand, or was on Mo or a compound.", "In all 26 whole reactions that were checked against tabulated enthalpies (of metal halides, carbonyls and RuO₄), all four methods put the way from the gaseous precursor to the film too far uphill, by a mean 1.6 to 1.9 eV a molecule (47% to 57% of the mean size). Their spread doesn't show this error, and how it's shared among the steps is unknown.", "A random 75 early fragments were searched again, about three times as hard and from another seed. In rev-vdW-DF2 that found a state over 0.1 eV lower (3% of a mean formation energy) in 6 of them, by at most 0.8 eV. The larger ones among them had had about 50 to 65 starts on PET-MAD, where later ones have 112."], "first_starts_that_became_something_else_on_PET-MAD": {"Mo(NH2)* + H2O*": 17, "Mo* + NH2* + H2O*": 1}, "formation_energy_eV": {"reaction": "Mo(solid) + NH3(g) + H2O(g) → Mo(H2O)(NH2)* + 0.5 H2(g)", "rev-vdW-DF2": -0.52, "r²SCAN+rVV10": -0.57, "optB88-vdW": -0.66, "RPBE": 0.46, "range": "1.12 eV, 203% of their mean size (0.14 eV without RPBE)", "signs": "differ, but only by RPBE's"}, "in_rev-vdW-DF2": {"bonded": "Mo to 4 Mo; N to 1 Mo", "bonds_to_the_slab_Å": {"Mo1–Mo(s)": [2.26, 2.71, 2.97, 3.25], "N2–Mo(s)": [2.15]}, "own_bonds_Å": {"Mo1–N2": 2.09, "N2–H3": 1.03, "N2–H4": 1.03, "Mo1–O5": 2.22, "O5–H6": 0.99, "O5–H7": 0.98}, "bader_charge_e": 0.03, "bader_charges_e": {"Mo1": 0.55, "N2": -1.19, "H3": 0.35, "H4": 0.36, "O5": -1.17, "H6": 0.57, "H7": 0.56}, "work_function_eV": {"clean": 4.15, "with_it": 3.58}, "d_band_centre_of_the_bonded_atoms_when_clean_eV": -0.3, "largest_move_of_a_slab_atom_Å": 0.23, "wavenumbers_cm-1": "83 105 107 135 197 226 232 335 407 503 514 596 616 708 734 1475 1535 3305 3308 3396 3530", "poses_and_their_eV_above_it_on_the_structures_mesh": [["Mo to 4 Mo; N to 1 Mo", 0.0], ["Mo to 4 Mo; N to 1 Mo", 0.12], ["Mo to 4 Mo; N to 1 Mo; O to 1 Mo", 0.33]], "structure_Å": "Mo1 0.00 0.00 1.62; N2 1.79 -1.03 1.93; H3 1.64 -1.95 2.37; H4 2.55 -0.55 2.43; O5 -1.80 0.58 2.77; H6 -2.55 0.30 2.18; H7 -1.87 1.55 2.79; Mo(s) -0.85 -1.14 -0.14; Mo(s) 2.00 1.73 -0.27; Mo(s) -0.80 1.81 -0.25; Mo(s) 2.06 -1.13 -0.20"}, "run_times": ["a search for a fragment's poses with the learned potential PET-MAD (115 atoms): 764 s on 16 vCPUs (AMD EPYC).", "relaxations with a learned potential, and not DFT (115 atoms): 16 s on one shared H100.", "rev-vdW-DF2 relaxation of a slab, 6 runs (108 to 115 atoms): 56 to 868 s each on 16 vCPUs (AMD EPYC, Intel Xeon).", "rev-vdW-DF2 single point on a slab, with a search for lower electronic states, 3 runs (108 to 115 atoms): 31 to 1,487 s each on 16 vCPUs (AMD EPYC, Intel Xeon).", "r²SCAN+rVV10 single point on a slab, with a search for lower electronic states, 2 runs (108 to 115 atoms): 227 to 324 s each on 16 vCPUs (AMD EPYC).", "optB88-vdW single point on a slab, with a search for lower electronic states, 2 runs (108 to 115 atoms): 95 to 289 s each on 16 vCPUs (Intel Xeon).", "RPBE single point on a slab, with a search for lower electronic states, 2 runs (108 to 115 atoms): 73 to 122 s each on 16 vCPUs (AMD EPYC, Intel Xeon).", "rev-vdW-DF2 force constants of an adsorbate by finite differences in the DFT code, 2 runs (115 atoms): 591 to 733 s each on 16 vCPUs (AMD EPYC, Intel Xeon)."]}